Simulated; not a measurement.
{"formula": "CsSbS6", "space_group": "P2_1/c", "property": "infrared spectrum", "method": {"name": "r²SCAN+rVV10, from the harmonic vibrations at Γ and the Born charges, with the response to a field in r²SCAN", "program": "dft", "known_error": "In our tests of r²SCAN on 200 measured infrared and Raman lines of 41 crystals, half of the frequencies were within 1.6% and nine in ten within 7%, soft ones worst, but no intensity was compared with a measurement."}, "notes": ["By symmetry, the optical modes are 24Ag + 24Bg, seen in Raman spectra alone; and 23Au + 22Bu, seen in infrared spectra alone.", "Only a few kinds of bond are examined in naming a mode's motion, so it may also stretch others.", "The lines are at their harmonic, transverse frequencies. Stability away from Γ wasn't calculated. Intensities are areas, averaged over directions and for a mole of the formula as it's written. A relative one has the largest as 100, and is null where symmetry forbids the line. Brackets give the direction of the field that is absorbed. Only the main shares of the kinetic energy are given.", "The values leave out spin–orbit coupling.", "The remaining notes are on the crystal's structure and ground state.", "The gap in r²SCAN+rVV10 is typically 20 to 30% too narrow, by our tests."], "caution": "Some of these results are doubtful; see the notes after them.", "structure": {"cell": {"a": 5.891, "b": 14.326, "c": 11.452, "beta": 109.07}, "sites": [["Cs", "4e", 0.2333, 0.0899, 0.3132], ["Sb", "4e", 0.4144, 0.0964, 0.8847], ["S", "4e", 0.0832, 0.1906, 0.572], ["S", "4e", 0.16, 0.615, 0.6191], ["S", "4e", 0.2268, 0.7269, 0.7381], ["S", "4e", 0.2576, 0.681, 0.9145], ["S", "4e", 0.2465, 0.0654, 0.6348], ["S", "4e", 0.3796, 0.5706, 0.3756]], "relaxed_in": "r²SCAN+rVV10", "starting_structure": "a calculated one from the Materials Project"}, "values": {"infrared_active_lines": 45, "strongest_line_cm-1": 273, "its_intensity_km_per_mol": 216, "total_intensity_km_per_mol": 1253, "highest_polar_longitudinal_frequency_cm-1": 487, "lines": [{"frequency_cm-1": 19, "symmetry": "Au (∥ b)", "relative_intensity": 0, "raman_active": false, "kinetic_energy": "S 38%, Cs 38%, Sb 24%"}, {"frequency_cm-1": 29, "symmetry": "Ag", "relative_intensity": null, "raman_active": true, "kinetic_energy": "Cs 62%, S 25%"}, {"frequency_cm-1": 32, "symmetry": "Au (∥ b)", "relative_intensity": 0, "raman_active": false, "kinetic_energy": "Cs 47%, Sb 29%, S 24%"}, {"frequency_cm-1": 34, "symmetry": "Bg", "relative_intensity": null, "raman_active": true, "kinetic_energy": "Cs 42%, S 39%, Sb 19%"}, {"frequency_cm-1": 36, "symmetry": "Ag", "relative_intensity": null, "raman_active": true, "kinetic_energy": "S 48%, Cs 27%, Sb 25%"}, {"frequency_cm-1": 37, "symmetry": "Bg", "relative_intensity": null, "raman_active": true, "kinetic_energy": "Cs 64%, S 22%"}, {"frequency_cm-1": 38, "symmetry": "Bu (⊥ b)", "relative_intensity": 0, "raman_active": false, "kinetic_energy": "Cs 89%"}, {"frequency_cm-1": 43, "symmetry": "Ag", "relative_intensity": null, "raman_active": true, "kinetic_energy": "Cs 53%, S 33%"}, {"frequency_cm-1": 46, "symmetry": "Au (∥ b)", "relative_intensity": 3, "raman_active": false, "kinetic_energy": "Cs 49%, Sb 29%, S 22%"}, {"frequency_cm-1": 49, "symmetry": "Bg", "relative_intensity": null, "raman_active": true, "kinetic_energy": "Cs 48%, Sb 27%, S 25%"}, {"frequency_cm-1": 51, "symmetry": "Bu (⊥ b)", "relative_intensity": 0, "raman_active": false, "kinetic_energy": "Sb 54%, S 38%"}, {"frequency_cm-1": 52, "symmetry": "Ag", "relative_intensity": null, "raman_active": true, "kinetic_energy": "Cs 78%, S 18%"}, {"frequency_cm-1": 54, "symmetry": "Bg", "relative_intensity": null, "raman_active": true, "kinetic_energy": "S 49%, Cs 45%"}, {"frequency_cm-1": 56, "symmetry": "Bu (⊥ b)", "relative_intensity": 4, "raman_active": false, "kinetic_energy": "Cs 55%, S 27%, Sb 18%"}, {"frequency_cm-1": 56, "symmetry": "Au (∥ b)", "relative_intensity": 0, "raman_active": false, "kinetic_energy": "Cs 58%, S 25%, Sb 16%"}, {"frequency_cm-1": 58, "symmetry": "Bg", "relative_intensity": null, "raman_active": true, "kinetic_energy": "Cs 70%, S 18%"}, {"frequency_cm-1": 59, "symmetry": "Ag", "relative_intensity": null, "raman_active": true, "kinetic_energy": "Cs 47%, S 30%, Sb 24%"}, {"frequency_cm-1": 63, "symmetry": "Bu (⊥ b)", "relative_intensity": 2, "raman_active": false, "kinetic_energy": "S 66%, Sb 18%, Cs 15%"}, {"frequency_cm-1": 67, "symmetry": "Au (∥ b)", "relative_intensity": 0, "raman_active": false, "kinetic_energy": "S 44%, Sb 30%, Cs 25%"}, {"frequency_cm-1": 69, "symmetry": "Bu (⊥ b)", "relative_intensity": 10, "raman_active": false, "kinetic_energy": "Cs 55%, S 38%"}, {"frequency_cm-1": 71, "symmetry": "Ag", "relative_intensity": null, "raman_active": true, "kinetic_energy": "S 54%, Sb 34%"}, {"frequency_cm-1": 72, "symmetry": "Bg", "relative_intensity": null, "raman_active": true, "kinetic_energy": "S 75%, Sb 20%"}, {"frequency_cm-1": 72, "symmetry": "Bu (⊥ b)", "relative_intensity": 5, "raman_active": false, "kinetic_energy": "S 76%, Sb 24%"}, {"frequency_cm-1": 72, "symmetry": "Ag", "relative_intensity": null, "raman_active": true, "kinetic_energy": "S 85%", "motion": "shifts S₅ groups"}, {"frequency_cm-1": 74, "symmetry": "Au (∥ b)", "relative_intensity": 2, "raman_active": false, "kinetic_energy": "S 51%, Cs 27%, Sb 22%"}, {"frequency_cm-1": 78, "symmetry": "Bg", "relative_intensity": null, "raman_active": true, "kinetic_energy": "S 57%, Sb 33%"}, {"frequency_cm-1": 79, "symmetry": "Au (∥ b)", "relative_intensity": 2, "raman_active": false, "kinetic_energy": "S 78%"}, {"frequency_cm-1": 79, "symmetry": "Ag", "relative_intensity": null, "raman_active": true, "kinetic_energy": "S 73%, Sb 26%"}, {"frequency_cm-1": 85, "symmetry": "Bg", "relative_intensity": null, "raman_active": true, "kinetic_energy": "S 78%, Sb 18%"}, {"frequency_cm-1": 86, "symmetry": "Au (∥ b)", "relative_intensity": 0, "raman_active": false, "kinetic_energy": "S 80%"}, {"frequency_cm-1": 90, "symmetry": "Bu (⊥ b)", "relative_intensity": 0, "raman_active": false, "kinetic_energy": "S 73%, Sb 26%"}, {"frequency_cm-1": 100, "symmetry": "Bu (⊥ b)", "relative_intensity": 11, "raman_active": false, "kinetic_energy": "S 88%"}, {"frequency_cm-1": 102, "symmetry": "Au (∥ b)", "relative_intensity": 1, "raman_active": false, "kinetic_energy": "S 94%", "motion": "turns S₅ groups"}, {"frequency_cm-1": 102, "symmetry": "Ag", "relative_intensity": null, "raman_active": true, "kinetic_energy": "S 90%", "motion": "turns S₅ groups"}, {"frequency_cm-1": 103, "symmetry": "Bg", "relative_intensity": null, "raman_active": true, "kinetic_energy": "S 93%", "motion": "turns S₅ groups"}, {"frequency_cm-1": 106, "symmetry": "Bu (⊥ b)", "relative_intensity": 11, "raman_active": false, "kinetic_energy": "S 89%", "motion": "turns S₅ groups"}, {"frequency_cm-1": 107, "symmetry": "Ag", "relative_intensity": null, "raman_active": true, "kinetic_energy": "S 88%"}, {"frequency_cm-1": 111, "symmetry": "Bg", "relative_intensity": null, "raman_active": true, "kinetic_energy": "S 91%"}, {"frequency_cm-1": 114, "symmetry": "Au (∥ b)", "relative_intensity": 0, "raman_active": false, "kinetic_energy": "S 92%"}, {"frequency_cm-1": 119, "symmetry": "Ag", "relative_intensity": null, "raman_active": true, "kinetic_energy": "S 87%"}, {"frequency_cm-1": 122, "symmetry": "Bg", "relative_intensity": null, "raman_active": true, "kinetic_energy": "S 71%, Sb 27%"}, {"frequency_cm-1": 124, "symmetry": "Au (∥ b)", "relative_intensity": 4, "raman_active": false, "kinetic_energy": "S 82%, Sb 17%"}, {"frequency_cm-1": 127, "symmetry": "Ag", "relative_intensity": null, "raman_active": true, "kinetic_energy": "S 61%, Sb 34%"}, {"frequency_cm-1": 127, "symmetry": "Bu (⊥ b)", "relative_intensity": 28, "raman_active": false, "kinetic_energy": "S 86%"}, {"frequency_cm-1": 127, "symmetry": "Bg", "relative_intensity": null, "raman_active": true, "kinetic_energy": "S 82%"}, {"frequency_cm-1": 143, "symmetry": "Au (∥ b)", "relative_intensity": 8, "raman_active": false, "kinetic_energy": "S 87%"}, {"frequency_cm-1": 147, "symmetry": "Bu (⊥ b)", "relative_intensity": 25, "raman_active": false, "kinetic_energy": "S 87%"}, {"frequency_cm-1": 152, "symmetry": "Bg", "relative_intensity": null, "raman_active": true, "kinetic_energy": "Sb 55%, S 45%"}, {"frequency_cm-1": 156, "symmetry": "Ag", "relative_intensity": null, "raman_active": true, "kinetic_energy": "S 51%, Sb 48%"}, {"frequency_cm-1": 181, "symmetry": "Ag", "relative_intensity": null, "raman_active": true, "kinetic_energy": "S 92%", "motion": "bends S₅ groups"}, {"frequency_cm-1": 185, "symmetry": "Bg", "relative_intensity": null, "raman_active": true, "kinetic_energy": "S 91%", "motion": "bends S₅ groups"}, {"frequency_cm-1": 194, "symmetry": "Au (∥ b)", "relative_intensity": 1, "raman_active": false, "kinetic_energy": "S 100%", "motion": "bends S₅ groups"}, {"frequency_cm-1": 195, "symmetry": "Bu (⊥ b)", "relative_intensity": 11, "raman_active": false, "kinetic_energy": "S 98%", "motion": "bends S₅ groups"}, {"frequency_cm-1": 197, "symmetry": "Bu (⊥ b)", "relative_intensity": 65, "raman_active": false, "kinetic_energy": "S 92%", "motion": "bends S₅ groups"}, {"frequency_cm-1": 199, "symmetry": "Bg", "relative_intensity": null, "raman_active": true, "kinetic_energy": "S 98%", "motion": "bends S₅ groups"}, {"frequency_cm-1": 199, "symmetry": "Au (∥ b)", "relative_intensity": 1, "raman_active": false, "kinetic_energy": "S 91%", "motion": "stretches Sb–S"}, {"frequency_cm-1": 201, "symmetry": "Ag", "relative_intensity": null, "raman_active": true, "kinetic_energy": "S 97%", "motion": "bends S₅ groups"}, {"frequency_cm-1": 226, "symmetry": "Bg", "relative_intensity": null, "raman_active": true, "kinetic_energy": "S 97%", "motion": "bends S₅ groups"}, {"frequency_cm-1": 228, "symmetry": "Ag", "relative_intensity": null, "raman_active": true, "kinetic_energy": "S 98%", "motion": "bends S₅ groups"}, {"frequency_cm-1": 229, "symmetry": "Au (∥ b)", "relative_intensity": 3, "raman_active": false, "kinetic_energy": "S 95%", "motion": "bends S₅ groups"}, {"frequency_cm-1": 231, "symmetry": "Bu (⊥ b)", "relative_intensity": 28, "raman_active": false, "kinetic_energy": "S 95%", "motion": "bends S₅ groups"}, {"frequency_cm-1": 243, "symmetry": "Bu (⊥ b)", "relative_intensity": 70, "raman_active": false, "kinetic_energy": "S 93%", "motion": "stretches Sb–S"}, {"frequency_cm-1": 247, "symmetry": "Au (∥ b)", "relative_intensity": 4, "raman_active": false, "kinetic_energy": "S 92%", "motion": "stretches Sb–S"}, {"frequency_cm-1": 255, "symmetry": "Bg", "relative_intensity": null, "raman_active": true, "kinetic_energy": "S 100%", "motion": "bends S₅ groups"}, {"frequency_cm-1": 256, "symmetry": "Ag", "relative_intensity": null, "raman_active": true, "kinetic_energy": "S 99%", "motion": "bends S₅ groups"}, {"frequency_cm-1": 259, "symmetry": "Au (∥ b)", "relative_intensity": 6, "raman_active": false, "kinetic_energy": "S 99%", "motion": "bends S₅ groups"}, {"frequency_cm-1": 260, "symmetry": "Bu (⊥ b)", "relative_intensity": 13, "raman_active": false, "kinetic_energy": "S 99%", "motion": "bends S₅ groups"}, {"frequency_cm-1": 270, "symmetry": "Ag", "relative_intensity": null, "raman_active": true, "kinetic_energy": "S 95%", "motion": "stretches Sb–S"}, {"frequency_cm-1": 271, "symmetry": "Bg", "relative_intensity": null, "raman_active": true, "kinetic_energy": "S 92%", "motion": "stretches Sb–S"}, {"frequency_cm-1": 273, "symmetry": "Bu (⊥ b)", "relative_intensity": 100, "raman_active": false, "kinetic_energy": "S 83%, Sb 17%", "motion": "stretches Sb–S"}, {"frequency_cm-1": 274, "symmetry": "Bg", "relative_intensity": null, "raman_active": true, "kinetic_energy": "S 91%", "motion": "stretches Sb–S"}, {"frequency_cm-1": 274, "symmetry": "Au (∥ b)", "relative_intensity": 4, "raman_active": false, "kinetic_energy": "S 83%, Sb 17%", "motion": "stretches Sb–S"}, {"frequency_cm-1": 274, "symmetry": "Ag", "relative_intensity": null, "raman_active": true, "kinetic_energy": "S 88%", "motion": "stretches Sb–S"}, {"frequency_cm-1": 359, "symmetry": "Ag", "relative_intensity": null, "raman_active": true, "kinetic_energy": "S 86%", "motion": "stretches Sb–S"}, {"frequency_cm-1": 360, "symmetry": "Au (∥ b)", "relative_intensity": 64, "raman_active": false, "kinetic_energy": "S 79%, Sb 21%", "motion": "stretches Sb–S"}, {"frequency_cm-1": 360, "symmetry": "Bg", "relative_intensity": null, "raman_active": true, "kinetic_energy": "S 86%", "motion": "stretches Sb–S"}, {"frequency_cm-1": 369, "symmetry": "Bu (⊥ b)", "relative_intensity": 3, "raman_active": false, "kinetic_energy": "S 80%, Sb 20%", "motion": "stretches Sb–S"}, {"frequency_cm-1": 392, "symmetry": "Bu (⊥ b)", "relative_intensity": 3, "raman_active": false, "kinetic_energy": "S 100%", "motion": "stretches S–S antisymmetrically"}, {"frequency_cm-1": 392, "symmetry": "Au (∥ b)", "relative_intensity": 0, "raman_active": false, "kinetic_energy": "S 100%", "motion": "stretches S–S antisymmetrically"}, {"frequency_cm-1": 392, "symmetry": "Ag", "relative_intensity": null, "raman_active": true, "kinetic_energy": "S 100%", "motion": "stretches S–S antisymmetrically"}, {"frequency_cm-1": 392, "symmetry": "Bg", "relative_intensity": null, "raman_active": true, "kinetic_energy": "S 100%", "motion": "stretches S–S antisymmetrically"}, {"frequency_cm-1": 443, "symmetry": "Ag", "relative_intensity": null, "raman_active": true, "kinetic_energy": "S 100%", "motion": "stretches S–S symmetrically"}, {"frequency_cm-1": 443, "symmetry": "Bu (⊥ b)", "relative_intensity": 13, "raman_active": false, "kinetic_energy": "S 100%", "motion": "stretches S–S symmetrically"}, {"frequency_cm-1": 445, "symmetry": "Au (∥ b)", "relative_intensity": 3, "raman_active": false, "kinetic_energy": "S 100%", "motion": "stretches S–S symmetrically"}, {"frequency_cm-1": 445, "symmetry": "Bg", "relative_intensity": null, "raman_active": true, "kinetic_energy": "S 100%", "motion": "stretches S–S symmetrically"}, {"frequency_cm-1": 471, "symmetry": "Au (∥ b)", "relative_intensity": 2, "raman_active": false, "kinetic_energy": "S 100%", "motion": "stretches S–S"}, {"frequency_cm-1": 472, "symmetry": "Ag", "relative_intensity": null, "raman_active": true, "kinetic_energy": "S 100%", "motion": "stretches S–S"}, {"frequency_cm-1": 472, "symmetry": "Bu (⊥ b)", "relative_intensity": 20, "raman_active": false, "kinetic_energy": "S 100%", "motion": "stretches S–S"}, {"frequency_cm-1": 472, "symmetry": "Bg", "relative_intensity": null, "raman_active": true, "kinetic_energy": "S 100%", "motion": "stretches S–S"}, {"frequency_cm-1": 483, "symmetry": "Bu (⊥ b)", "relative_intensity": 25, "raman_active": false, "kinetic_energy": "S 100%", "motion": "stretches S–S"}, {"frequency_cm-1": 484, "symmetry": "Ag", "relative_intensity": null, "raman_active": true, "kinetic_energy": "S 100%", "motion": "stretches S–S"}, {"frequency_cm-1": 485, "symmetry": "Au (∥ b)", "relative_intensity": 23, "raman_active": false, "kinetic_energy": "S 100%", "motion": "stretches S–S"}, {"frequency_cm-1": 487, "symmetry": "Bg", "relative_intensity": null, "raman_active": true, "kinetic_energy": "S 100%", "motion": "stretches S–S"}]}, "ground_state": {"method": "r²SCAN+rVV10", "program": "dft", "energy_above_hull_meV_per_atom": 0, "magnetic_order": "none"}, "notes_on_the_results": {"notes": ["The Born charges, as means over directions and each element's atoms, are 1.43 for Cs, 2.94 for Sb and −0.73 for S. A line's dipole needn't follow from the mean Born charges, since their principal values run from 1.20 to 1.73 for Cs, from 1.32 to 4.34 for Sb and from −2.85 to 1.22 for S.", "The lowest vibration at Γ, at 19 cm⁻¹, is too near zero to tell whether the crystal would distort."]}, "run_times": {"this_property": ["r²SCAN+rVV10 finite-difference Γ-point phonons with their ground state (32 atoms, 16 k-points): 8.5 min on 16 vCPUs (Intel Xeon).", "r²SCAN DFPT permittivity and Born charges with their ground state (32 atoms, 16 k-points, further k-points of its own for the field's response): 3.0 min on 16 vCPUs (Intel Xeon).", "Together these used 3.1 vCPU-hours."]}}